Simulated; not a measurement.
{"formula": "Cr2Ni6Ru", "space_group": "C2/m", "property": "magnetocrystalline anisotropy and orbital moments", "method": {"name": "r²SCAN with spin–orbit coupling, in the projected form, by second variation, summed by tetrahedra, without the spins' canting", "program": "dft", "known_error": "On 20 ferromagnetic metals in our tests, given their measured structures and orders, it had the measured easy direction for 16 and the anisotropy constant within a factor of two for 10, but another order can reverse its sign. r²SCAN has no unique form for spins that can tilt. On 60 random magnets with small cells, in the DFT code but with smearing, older PAW data and coarser k-meshes, the spin–orbit part in its multicollinear form, which we trust less, differed from the projected form's by a median of 21%, and had the other sign for 6."}, "notes": ["The anisotropy is for 0 K, and includes the dipolar energy. We haven't tested the orbital moments against measurements.", "The remaining notes are on the crystal's structure and ground state.", "r²SCAN puts the magnetic metals Cr, Fe and Co too low in energy beside many of their compounds, so one that has been made can seem unstable, most of all where that element is among its competing phases.", "r²SCAN can give a metal moments that are too large, or that the real one lacks, and can choose the wrong order."], "caution": "Some of these results are doubtful; see the notes after them.", "values": {"anisotropy_constant_MJ_per_m3": 0.0099, "anisotropy_energy_meV_per_magnetic_atom": 0.0016, "hard_axis": "[1 0 0.21]", "direction_is_clear_of_the_k_point_error": false, "orbital_moments_μB": {"spins along b": {"Ni1": 0.026, "Ni2": 0.026, "Ni3": 0.05, "Ru": 0.044}, "spins along [0.11 0 1]": {"Ni1": 0.03, "Ni2": 0.031, "Ni3": 0.041, "Ru": 0.046}}}, "structure": {"cell": {"a": 10.78, "b": 3.553, "c": 5.639, "beta": 108.65}, "sites": [["Cr", "4i", 0.4436, 0, 0.6699], ["Ni", "4i", 0.1146, 0, 0.6682], ["Ni", "4i", 0.2252, 0, 0.3334], ["Ni", "4i", 0.3286, 0, 0.9989], ["Ru", "2a", 0, 0, 0]], "relaxed_in": "r²SCAN", "starting_structure": "a calculated one from the Alexandria database"}, "ground_state": {"method": "r²SCAN", "program": "dft", "energy_above_hull_meV_per_atom": 53, "magnetic_order": "antiferromagnetic"}, "notes_on_the_results": {"notes": ["In the calculated order, spins are parallel out to 2.46 Å, and opposed in all of the Cr–Ni3 pairs at 2.54 Å and in all at 2.57 Å. That leaves out the Ni atoms with smaller moments. An element's sites are numbered as they come in the structure. The real crystal's pattern can be another.", "Spin–orbit coupling is added to the collinear state by second variation. In r²SCAN the spin moments within atomic spheres are Cr ±2.53, Ni1 ±0.41, Ni2 ±0.42, Ni3 ±0.58, Ru ±0.98 μB. The magnetic atoms are taken to be those of Cr and Ni3.", "The easiest direction comes out as b. Spins along [0.11 0 1] cost 0.0016 meV per magnetic atom more, and along [1 0 0.21], the hardest, 0.1077. The barrier between the first two is K = 0.010 MJ/m³, to within about 0.042 from the k-points and how they are summed. K is too near its error, so which direction is easier isn't settled.", "In meV per magnetic atom, the energy along [0.11 0 1] less that along b is made of +0.0036 from spin–orbit coupling in second variation with smearing, −0.0101 from removing the smearing and +0.0082 from the dipolar fields between the atoms (without a sample's shape). Half the change in each element's spin–orbit energy is Cr +0.0078, Ni −0.0266, Ru +0.0233. That splits what two elements cause together equally between them, and would add up to the first part if second order were exact. The shares leave out what removing the smearing adds, so they are at best a rough guide to which element causes the anisotropy.", "Orbital moments are means over a site's atoms, projected on orthogonalised (Löwdin) atomic orbitals, in second variation, and positive where parallel to the atom's spin.", "The elements' parts nearly cancel, so second variation may be far off a self-consistent result.", "The dipolar part is summed over the spin density of the run without spin–orbit coupling. It leaves out each atom's field on itself, taking an atom to be all the points that lie nearest to it. With touching spheres as the atoms, it would be +0.0085 meV per magnetic atom, in place of +0.0082.", "In its projected form, r²SCAN sees the spin density only along the direction that is being tested, so a tilt of the spins away from that direction has no exchange field. Symmetry lets the spins cant when they lie along some of these directions. The projected form leaves out the energy of that canting, which can exceed the whole anisotropy, and reverse its sign.", "The finest k-mesh has 1,800 points. The directions' energies are summed on it by tetrahedra, which have no smearing but converge more slowly with the k-mesh. The density, the spin and orbital moments and the elements' shares have a Gaussian smearing of 0.1 eV. The PAW data and the cutoff, of 528 eV, are the defaults of the DFT code.", "The remaining notes are on the crystal's structure and ground state.", "The ground state leaves out spin–orbit coupling, which is strong on Ru, and can change or remove the moments, and with them the order and any gap."]}, "run_times": {"this_property": ["r²SCAN single point (18 atoms, 225 k-points, spin-polarised): 14 s on 16 vCPUs (Intel Xeon).", "NumPy and SciPy, dipolar sum over the spin density: 3 s on 16 vCPUs (Intel Xeon).", "r²SCAN single point with force-theorem magnetic anisotropy, continued from the converged state (18 atoms, 225 k-points, 1,800-point k-mesh for the non-self-consistent bands, spin-polarised): 5.2 min on 16 vCPUs (Intel Xeon).", "Together these used 87 vCPU-minutes."]}}